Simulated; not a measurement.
{"formula": "YHf4N6", "space_group": "Cmcm", "property": "Bader charges", "method": {"name": "r²SCAN, with Bader's analysis of the density", "program": "our DFT code", "known_error": "In our tests on over 100 crystals, our DFT code's and VASP's mean charges of an element differed by 0.01 e in the median, and by about 0.3 e at most, in perchlorates, where our DFT code's match a calculation with all the electrons."}, "notes": ["Sites are numbered by element in the order of the structure's list, and are given only where an element's atoms differ by 0.05 e or more.", "A Bader charge is not an oxidation state: in a salt it's usually smaller, and in an alloy it also counts how the atoms share the space.", "Our own script averages the atoms' charges, and gives any maximum of the density on a bond between two like atoms of a non-metal or metalloid to those atoms.", "Electrons between the atoms, as in an electride, count as an atom's unless the density has a maximum there.", "The values leave out spin–orbit coupling."], "values": {"mean_charges_e": {"Y": 2.02, "Hf": 2.29, "N": -1.87}, "charges_of_unlike_sites_e": {"N1": -1.92, "N2": -1.79, "N3": -1.91, "N4": -1.84}, "mean_basin_volumes_Å3": {"Y": 12.6, "Hf": 10.7, "N": 13.5}}, "structure": {"cell": {"a": 3.169, "b": 10.584, "c": 16.274}, "sites": [["Y", "4c", 0, 0.148, 0.25], ["Hf", "8f", 0, 0.1067, 0.638], ["Hf", "8f", 0, 0.3694, 0.548], ["N", "4a", 0, 0, 0], ["N", "4c", 0, 0.8088, 0.25], ["N", "8f", 0, 0.2709, 0.0815], ["N", "8f", 0, 0.466, 0.6588]], "relaxed_in": "r²SCAN", "starting_structure": "a calculated one from the Alexandria database"}, "ground_state": {"method": "r²SCAN", "program": "our DFT code", "energy_above_hull_meV_per_atom": 0, "magnetic_order": "none"}, "run_times": {"this_property": ["Our DFT code, r²SCAN single point with Bader charges (22 atoms, 441 k-points): 30 s on 16 vCPUs (AMD EPYC)."]}}